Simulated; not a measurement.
{"formula": "Fe2TeO6", "space_group": "P4_2/mnm", "property": "core-level binding energy in X-ray photoemission", "of": {"line": "Te 3d5/2"}, "method": {"name": "HSE06 without the valence electrons' spin–orbit coupling, with a core electron taken out of one atom in a supercell of 72 atoms, and the valence electrons relaxed (ΔSCF)", "program": "dft", "known_error": "In our tests without moments, this calculation in HSE06 put 15 measured lines of elements past Ti too low by 0.4 to 2.8 eV, so only differences between one element's crystals should be set against measurements."}, "notes": ["The spins were started in the crystal's antiferromagnetic order, but without its U.", "Counted from the valence band's top, an energy tells as much of that top as of the atom's charge, and a spectrum that is counted from the Fermi level would lie higher.", "The energies are the calculation's own, with no measured line to set their scale. In the supercell, the DFT code's search for a lower state of the electrons was off. Satellites, vibrations and surfaces are left out.", "The remaining notes are on the crystal's structure and ground state.", "In our tests on oxides, the gap in r²SCAN with a U missed measured ones by 0.5 eV on average, and was about as often too wide as too narrow.", "r²SCAN+U can choose the wrong magnetic order, or give one to a crystal that really has none."], "structure": {"cell": {"a": 4.618, "c": 9.126}, "sites": [["Fe", "4e", 0, 0, 0.3348], ["Te", "2a", 0, 0, 0], ["O", "4f", 0.2961, 0.2961, 0], ["O", "8j", 0.3077, 0.3077, 0.3396]], "relaxed_in": "r²SCAN+U (U = 2.5 eV on Fe)", "starting_structure": "a measured one from the Crystallography Open Database"}, "values": {"binding_energy_from_the_valence_band_top_eV": 570.83, "counted_from": "the valence band's top"}, "ground_state": {"method": "r²SCAN+U", "program": "dft", "energy_above_hull_meV_per_atom": 0, "magnetic_order": "antiferromagnetic"}, "notes_on_the_results": {"notes": ["The same calculation in plain r²SCAN gives 574.41 eV. Part of that difference is the core's own, and alike in all of the element's crystals.", "The hole leaves the supercell charged. The DFT code adds 0.34 eV for its periodic images, with the electrons' permittivity of 6.4 to 7.2 that it gives in PBEsol+U."]}, "run_times": {"this_property": ["HSE06 single point (18 atoms, 36 k-points, spin-polarised): 40 s on 16 vCPUs (AMD EPYC).", "PBEsol+U DFPT permittivity and Born charges with their ground state (18 atoms, 100 k-points, 400-point k-mesh for the field's response in a reduced basis, spin-polarised): 2.0 min on 16 vCPUs (AMD EPYC).", "pydefect, image-charge correction: 2 s on 4 vCPUs (AMD EPYC).", "HSE06 ΔSCF core-level binding energy from a ground state and a core-hole run (72 atoms, 9 k-points, spin-polarised): 19 min on 32 vCPUs (AMD EPYC).", "r²SCAN+U single point (18 atoms, 36 k-points, spin-polarised): 9 s on 4 vCPUs (AMD EPYC).", "r²SCAN single point (18 atoms, 36 k-points, spin-polarised): 9 s on 4 vCPUs (AMD EPYC).", "r²SCAN ΔSCF core-level binding energy from a ground state and a core-hole run (72 atoms, 9 k-points, spin-polarised): 90 s on 16 vCPUs (AMD EPYC).", "Together these used 11 vCPU-hours."]}}